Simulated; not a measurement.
{"material": "amorphous Si₆₄B₂₄Ca₁₂ oxynitride with 33% N", "family": "silicate glasses and oxynitrides", "design": {"base": "Si", "second": "B", "second_percent": 24, "third": "Ca", "third_percent": 12, "fourth": null, "fourth_percent": 0, "nitrogen": 33}, "nominal_atomic_percent": {"B": 9.56, "Ca": 4.78, "N": 19.86, "O": 40.31, "Si": 25.49}, "method": "One cell of this glass, which learned potentials quenched from the melt and DFT then relaxed. One cell's values scatter about the glass's. Springs kept the hot anions from pairing. So fast a quench leaves more disorder than a real glass has, and the composition may really crystallise or unmix. VASP then calculated the cells in r²SCAN+rVV10 at one k-point, without spin. A cell counts as relaxed if no force is over 0.15 eV/Å. A learned potential proposes how the ions follow a strain or a field, and directions in which it slides are pinned. That can leave one cell's modulus a fifth too high. The moduli are Voigt's averages, an upper bound. Neighbours are counted within 1.32 times the cation's usual distance to its three nearest anions, and their means are over the cations. The mean bond length averages each kind of bond's median. The formation energy is from the elements' crystals and molecules, whose runs had their own cutoff and k-meshes, with no correction. The electrons' responses are plain r²SCAN's. The spectrum is of independent electrons on a finer mesh, with the empty bands raised by HSE06's shift. Tauc's line is fitted where α is 30,000 to 200,000 per cm, and no gap is given where it ends well below the cells' lowest transitions. The index is at 633 nm, from ε∞ in a finite field, with that spectrum's dispersion.", "check_against_measurements": {"summary": "Against measurements on dense films and bulk glasses of oxides and oxynitrides, this method's mean error, and its root-mean-square error in a change, were: density 1% low and 5% (45 cases); Young's modulus 18% low and 21% (29 cases); index 1% high and 3% (34 cases); dielectric constant κ 3% low and 37% (76 cases); Tauc gap 13% low and 23% (31 cases, and 1 with no value). Over amorphous materials of all sorts, they were 1% high and 2% for 50 bond lengths, and 1% high and 13% for 53 coordination numbers. No formation energy or thermal conductivity was compared.", "properties": {"density": {"bar": "met", "least_change_taken_as_resolved": "12%"}, "Young's modulus": {"bar": "missed, with an error in a change of 21% (23% among films), against a bar of 11% and 64% for predicting no change", "least_change_taken_as_resolved": "26%"}, "refractive index": {"bar": "missed, with an error in a change of 4.1% among films, against a bar of 3.5% and 19% for predicting no change", "least_change_taken_as_resolved": "7%"}, "dielectric constant κ": {"bar": "missed, with an error in a change of 37% (45% among films), against a bar of 15% and 90% for predicting no change", "least_change_taken_as_resolved": "57%"}, "Tauc gap": {"bar": "missed, with an error in a change of 23%, against a bar of 9% and 39% for predicting no change", "least_change_taken_as_resolved": "26%"}, "mean bond length": {"bar": "missed, with an error in a change of 2.7% among films, against a bar of 2% and 22% for predicting no change", "least_change_taken_as_resolved": "4%"}, "mean coordination number": {"bar": "missed, with an error in a change of 13% (15% among films), against a bar of 10% and 69% for predicting no change", "least_change_taken_as_resolved": "17%"}}}, "caution": "Some of these results are doubtful; see the notes after them.", "atoms_in_the_cell": {"B": 9, "Ca": 5, "N": 21, "O": 41, "Si": 27}, "density_g_per_cm3": 2.43, "youngs_modulus_gpa": 78.661, "mean_coordination": 4.024, "mean_bond_length_angstrom": 1.817, "formation_energy_ev_per_atom": -2.222, "bulk_modulus_gpa": 48.389, "shear_modulus_gpa": 32.001, "failures": [], "structure_from_the_learned_potential": {"cubic_cell_side_angstrom": 11.163, "positions_angstrom": {"B": [[7.336, 4.96, 8.098], [8.94, 8.383, 8.014], [4.391, 1.687, 8.854], [2.897, 5.347, 6.766], [5.906, 4.314, 4.044], [8.209, 3.609, 3.465], [2.938, 6.742, 4.632], [10.847, 8.892, 0.178], [6.34, 1.227, 9.672]], "Ca": [[8.905, 6.428, 5.025], [0.924, 8.903, 7.77], [5.705, 5.211, 0.142], [0.02, 9.932, 3.41], [11.039, 3.494, 2.601]], "N": [[6.309, 5.583, 4.739], [4.323, 7.092, 4.888], [4.313, 5.179, 6.955], [2.961, 10.765, 3.69], [2.237, 1.129, 5.419], [10.019, 9.017, 1.188], [2.771, 7.441, 8.635], [7.435, 0.854, 9.112], [8.766, 2.5, 2.612], [2.772, 7.278, 0.609], [0.653, 8.81, 10.406], [8.305, 5.41, 7.324], [2.465, 4.701, 1.76], [5.108, 1.619, 10.125], [2.246, 5.867, 5.604], [4.493, 8.956, 2.172], [4.195, 0.507, 1.44], [10.644, 1.275, 4.325], [6.341, 4.566, 8.872], [7.827, 8.568, 8.683], [2.35, 7.23, 3.396]], "O": [[0.39, 5.358, 3.887], [4.606, 4.204, 3.612], [6.148, 10.422, 3.703], [6.845, 3.417, 3.737], [4.584, 3.203, 1.139], [3.433, 9.96, 6.364], [2.058, 4.986, 7.824], [1.016, 9.716, 5.554], [6.128, 7.214, 6.979], [4.924, 1.419, 4.519], [10.953, 4.062, 0.49], [2.093, 9.775, 1.392], [8.81, 2.407, 10.96], [7.755, 1.012, 4.69], [6.673, 1.636, 1.062], [10.742, 5.447, 6.423], [4.114, 0.54, 8.163], [4.171, 2.859, 8.218], [0.605, 2.99, 9.288], [3.893, 5.068, 9.645], [6.676, 7.898, 3.428], [0.313, 1.321, 7.066], [1.444, 5.458, 10.341], [7.231, 9.505, 1.47], [3.398, 9.426, 10.288], [10.386, 5.192, 9.127], [0.443, 6.514, 1.576], [4.85, 6.426, 2.26], [5.413, 7.498, 9.623], [10.008, 8.236, 7.365], [5.053, 9.267, 8.18], [9.804, 3.173, 7.599], [9.0, 4.572, 3.889], [9.093, 10.912, 2.751], [5.944, 10.974, 6.275], [0.864, 3.383, 5.434], [7.369, 4.255, 1.051], [2.815, 2.449, 3.108], [10.706, 7.759, 3.855], [10.118, 0.961, 9.202], [8.811, 11.015, 0.037]], "Si": [[7.886, 2.756, 1.107], [3.332, 1.265, 4.086], [3.489, 10.388, 2.11], [3.563, 7.513, 2.116], [10.807, 2.096, 8.296], [6.336, 8.064, 8.349], [0.11, 4.283, 10.155], [0.621, 1.735, 5.496], [4.762, 4.357, 8.414], [0.773, 4.975, 5.411], [2.549, 5.867, 9.121], [5.559, 6.764, 3.71], [4.675, 10.585, 7.17], [2.137, 8.835, 0.038], [9.085, 1.148, 3.669], [8.752, 10.096, 1.334], [4.013, 8.332, 9.28], [2.331, 10.56, 5.286], [1.77, 5.851, 0.861], [3.594, 3.694, 2.372], [8.77, 1.018, 10.108], [6.229, 0.45, 4.768], [5.068, 1.655, 0.741], [5.276, 6.214, 6.025], [9.819, 4.795, 7.646], [0.627, 6.83, 3.166], [6.134, 9.25, 2.62]]}}, "structure_relaxed_by_dft": {"cubic_cell_side_angstrom": 11.108, "positions_angstrom": {"B": [[7.292, 4.9, 8.075], [8.886, 8.29, 7.991], [4.339, 1.673, 8.814], [2.891, 5.33, 6.722], [5.891, 4.308, 4.015], [8.192, 3.578, 3.428], [2.923, 6.761, 4.61], [10.744, 8.806, 0.163], [6.257, 1.039, 9.695]], "Ca": [[8.876, 6.42, 4.962], [0.876, 8.821, 7.716], [5.708, 5.239, 0.125], [0.078, 9.909, 3.384], [11.023, 3.47, 2.621]], "N": [[6.302, 5.579, 4.706], [4.31, 7.092, 4.868], [4.307, 5.145, 6.912], [2.939, 10.695, 3.681], [2.268, 1.131, 5.415], [9.935, 8.886, 1.199], [2.75, 7.411, 8.582], [7.34, 0.6, 9.163], [8.745, 2.469, 2.555], [2.747, 7.247, 0.581], [0.612, 8.759, 10.337], [8.231, 5.392, 7.283], [2.424, 4.688, 1.765], [5.045, 1.557, 10.084], [2.237, 5.876, 5.573], [4.473, 8.928, 2.117], [4.149, 0.564, 1.5], [10.639, 1.266, 4.278], [6.307, 4.487, 8.859], [7.821, 8.472, 8.738], [2.33, 7.247, 3.371]], "O": [[0.38, 5.367, 3.86], [4.584, 4.198, 3.6], [6.142, 10.4, 3.648], [6.82, 3.402, 3.692], [4.561, 3.229, 1.124], [3.444, 9.872, 6.337], [2.043, 4.959, 7.779], [1.006, 9.678, 5.551], [6.107, 7.196, 6.974], [4.927, 1.42, 4.51], [10.872, 4.048, 0.517], [2.053, 9.74, 1.384], [8.701, 2.436, 10.782], [7.757, 1.024, 4.681], [6.639, 1.645, 1.04], [10.68, 5.427, 6.392], [4.127, 0.547, 8.07], [4.068, 2.856, 8.226], [0.568, 2.949, 9.266], [3.872, 5.066, 9.615], [6.662, 7.892, 3.381], [0.337, 1.313, 7.024], [1.409, 5.42, 10.285], [7.189, 9.502, 1.395], [3.354, 9.41, 10.227], [10.297, 5.159, 9.087], [0.42, 6.513, 1.547], [4.834, 6.405, 2.237], [5.374, 7.454, 9.626], [9.916, 8.147, 7.275], [5.057, 9.224, 8.17], [9.741, 3.15, 7.536], [9.001, 4.508, 3.897], [9.062, 10.81, 2.785], [5.969, 10.876, 6.23], [0.873, 3.383, 5.381], [7.357, 4.269, 1.048], [2.793, 2.456, 3.117], [10.643, 7.761, 3.841], [10.02, 0.914, 9.088], [8.935, 11.06, 0.147]], "Si": [[7.863, 2.761, 1.055], [3.338, 1.254, 4.058], [3.457, 10.349, 2.098], [3.538, 7.484, 2.085], [10.737, 2.07, 8.238], [6.325, 8.012, 8.366], [0.069, 4.252, 10.119], [0.662, 1.736, 5.464], [4.727, 4.329, 8.385], [0.774, 4.977, 5.38], [2.522, 5.841, 9.077], [5.542, 6.762, 3.686], [4.691, 10.509, 7.124], [2.089, 8.799, 0.024], [9.07, 1.138, 3.638], [8.739, 10.032, 1.344], [3.981, 8.295, 9.247], [2.336, 10.505, 5.285], [1.737, 5.826, 0.846], [3.569, 3.697, 2.368], [8.707, 0.972, 10.044], [6.234, 0.455, 4.741], [5.031, 1.677, 0.743], [5.265, 6.202, 6.0], [9.74, 4.773, 7.597], [0.615, 6.831, 3.136], [6.109, 9.234, 2.561]]}}, "notes_on_the_results": {"known_limit": "Over the 6 cells of amorphous Si₆₄B₂₄Ca₁₂ oxynitride with 33% N, 12 of the 58 B atoms have only two neighbours. The learned potential's fast quench often leaves such atoms, so boron's coordination here, and the properties that depend on it, needn't be a real glass's."}, "run_times": ["melt and quench on the learned potential PET-MAD-S 1.6 (with VASP's single points, to correct its pressure), 6 runs (98 to 103 atoms): 3,402 to 5,025 s each on 4 vCPUs (Intel Xeon).", "r²SCAN+rVV10 relaxation in VASP, 6 runs (98 to 103 atoms): 235 to 586 s each on 16 vCPUs (AMD EPYC, Intel Xeon).", "r²SCAN response to a field in VASP, 4 runs (98 to 101 atoms): 645 to 1,415 s each on 16 vCPUs (AMD EPYC, Intel Xeon).", "r²SCAN response to a field in VASP (again, by damped steps, as the Born charges had missed their sum rule) (100 atoms): 1,107 s on 16 vCPUs (AMD EPYC).", "r²SCAN+rVV10 force constants in VASP, 4 runs (98 to 101 atoms): 342 to 637 s each on 16 vCPUs (AMD EPYC, Intel Xeon).", "r²SCAN+rVV10 elastic constants in VASP, 6 runs (98 to 103 atoms): 366 to 1,082 s each on 16 vCPUs (AMD EPYC, Intel Xeon).", "HSE06 levels in VASP, 4 runs (98 to 101 atoms): 55 to 154 s each on 16 vCPUs (AMD EPYC).", "r²SCAN optical spectrum in VASP, 4 runs (98 to 101 atoms): 288 to 337 s each on 16 vCPUs (AMD EPYC, Intel Xeon)."]}